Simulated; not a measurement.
{"series": "Core levels of the products of the adsorption of the disubstituted silanes, SiH2X2, on bare In₀.₅Ga₀.₅As(110)", "what_changes": "the group X", "about": "These values are gathered from the members' own records, and the series may have further members that aren't given here. A pair of members is compared in the methods that have both. The methods disagree on it if two put it in opposite orders, each by more than any stated margin, and it's otherwise too close to tell if one is within that margin. Signs are counted likewise. A percentage is null where the mean size is within the margin. Agreement between methods doesn't show that they're right.", "quantities": [{"quantity": "Si 2p3/2 binding energy from the clean face's vacuum level, in eV", "methods_and_checks": ["Plane-wave PAW DFT in VASP 6.6.1, as the difference of total energies with and without a core hole, corrected on a surface for the hole's periodic images. Each functional takes the same structure, which r²SCAN+rVV10 in our DFT code relaxed, mostly from a learned potential's proposal. Each element's binding energies are tied to one measured line, so the functionals' agreement on their size shows little, and it's their changes between members that test them. The runs have a frozen core, and on our test molecules r²SCAN's 2p shifts of Al, Si, P and S were on average 6 to 7% larger than all-electron PySCF's, by up to 0.6 eV, and some metals' were off by as large a share or more. A small shift whose initial- and final-state parts nearly cancel can be off by a larger one. A member with unlike atoms of an element gives the sort that its note names. Unless the quantity names an element, that atom can be of another element from one member to the next, as the one that binds comes first. Outside metals each face has its own zero, its vacuum level, so a change of binding energy between faces includes that of their potentials, and spectra wouldn't show it as it stands. Members can differ in their site and coverage, and their own records have the known errors."], "members": [{"member": "SiH2Cl2", "note": "2p3/2 of Si in ClH2Si, bonded to 2 H and Cl, and to As of the surface; its sort is unchecked against measurements", "r²SCAN": 106.31, "HSE06": 106.35, "PBEsol": 106.15}, {"member": "SiH2I2", "note": "2p3/2 of Si in H2ISi, bonded to 2 H and I, and to As of the surface; its sort is unchecked against measurements", "r²SCAN": 105.99, "HSE06": 106.04, "PBEsol": 105.87}], "agreement": {"margin": 0.1, "all methods": {"on_each_member's_sign": {"agree": 2, "disagree": 0}, "on_each_pair's_order": {"agree": 1, "disagree": 0}}, "HSE06 against r²SCAN": {"on_each_member's_sign": {"agree": 2, "disagree": 0}, "on_each_pair's_order": {"agree": 1, "disagree": 0}, "mean_difference": 0.045, "mean_absolute_difference_as_percent_of_the_mean_size": 0.0, "mean_absolute_difference_in_changes_between_members_as_percent_of_their_mean_size": 3.1}, "PBEsol against r²SCAN": {"on_each_member's_sign": {"agree": 2, "disagree": 0}, "on_each_pair's_order": {"agree": 1, "disagree": 0}, "mean_difference": -0.14, "mean_absolute_difference_as_percent_of_the_mean_size": 0.1, "mean_absolute_difference_in_changes_between_members_as_percent_of_their_mean_size": 12.5}}}, {"quantity": "shift of the named atom's line from the free molecule's, in eV", "methods_and_checks": ["Plane-wave PAW DFT in VASP 6.6.1, as the difference of total energies with and without a core hole, corrected on a surface for the hole's periodic images. Each functional takes the same structure, which r²SCAN+rVV10 in our DFT code relaxed, mostly from a learned potential's proposal. Each element's binding energies are tied to one measured line, so the functionals' agreement on their size shows little, and it's their changes between members that test them. The runs have a frozen core, and on our test molecules r²SCAN's 2p shifts of Al, Si, P and S were on average 6 to 7% larger than all-electron PySCF's, by up to 0.6 eV, and some metals' were off by as large a share or more. A small shift whose initial- and final-state parts nearly cancel can be off by a larger one. A member with unlike atoms of an element gives the sort that its note names. Unless the quantity names an element, that atom can be of another element from one member to the next, as the one that binds comes first. Outside metals each face has its own zero, its vacuum level, so a change of binding energy between faces includes that of their potentials, and spectra wouldn't show it as it stands. Members can differ in their site and coverage, and their own records have the known errors."], "members": [{"member": "SiH2Cl2", "note": "2p3/2 of Si in ClH2Si, bonded to 2 H and Cl, and to As of the surface; counted from free SiH2Cl2's Si bonded to 2 H and 2 Cl; its sort is unchecked against measurements", "r²SCAN": -2.53, "HSE06": -2.53, "PBEsol": -2.59}, {"member": "SiH2I2", "note": "2p3/2 of Si in H2ISi, bonded to 2 H and I, and to As of the surface; counted from free SiH2I2's Si bonded to 2 H and 2 I; its sort is unchecked against measurements", "r²SCAN": -2.03, "HSE06": -2.03, "PBEsol": -2.1}], "agreement": {"margin": 0.1, "all methods": {"on_each_member's_sign": {"agree": 2, "disagree": 0}, "on_each_pair's_order": {"agree": 1, "disagree": 0}}, "HSE06 against r²SCAN": {"on_each_member's_sign": {"agree": 2, "disagree": 0}, "on_each_pair's_order": {"agree": 1, "disagree": 0}, "mean_difference": 0.0, "mean_absolute_difference_as_percent_of_the_mean_size": 0.0, "mean_absolute_difference_in_changes_between_members_as_percent_of_their_mean_size": 0.0}, "PBEsol against r²SCAN": {"on_each_member's_sign": {"agree": 2, "disagree": 0}, "on_each_pair's_order": {"agree": 1, "disagree": 0}, "mean_difference": -0.065, "mean_absolute_difference_as_percent_of_the_mean_size": 2.9, "mean_absolute_difference_in_changes_between_members_as_percent_of_their_mean_size": 2.0}}}, {"quantity": "shift from the substrate's own line, of a surface atom that the species has changed, in eV", "methods_and_checks": ["Plane-wave PAW DFT in VASP 6.6.1, as the difference of total energies with and without a core hole, corrected on a surface for the hole's periodic images. Each functional takes the same structure, which r²SCAN+rVV10 in our DFT code relaxed, mostly from a learned potential's proposal. Each element's binding energies are tied to one measured line, so the functionals' agreement on their size shows little, and it's their changes between members that test them. The runs have a frozen core, and on our test molecules r²SCAN's 2p shifts of Al, Si, P and S were on average 6 to 7% larger than all-electron PySCF's, by up to 0.6 eV, and some metals' were off by as large a share or more. A small shift whose initial- and final-state parts nearly cancel can be off by a larger one. A member with unlike atoms of an element gives the sort that its note names. Unless the quantity names an element, that atom can be of another element from one member to the next, as the one that binds comes first. Outside metals each face has its own zero, its vacuum level, so a change of binding energy between faces includes that of their potentials, and spectra wouldn't show it as it stands. Members can differ in their site and coverage, and their own records have the known errors."], "members": [{"member": "SiH2Cl2", "note": "3d5/2 of surface As bonded to 2 Ga and In, and to Si of the species; its sort is unchecked against measurements", "r²SCAN": 0.53, "HSE06": 0.55, "PBEsol": 0.48}, {"member": "SiH2I2", "note": "3d5/2 of surface In bonded to 3 As, and to I of the species; its sort is unchecked against measurements", "r²SCAN": 0.22, "HSE06": 0.23, "PBEsol": 0.2}], "agreement": {"margin": 0.1, "all methods": {"on_each_member's_sign": {"agree": 2, "disagree": 0}, "on_each_pair's_order": {"agree": 1, "disagree": 0}}, "HSE06 against r²SCAN": {"on_each_member's_sign": {"agree": 2, "disagree": 0}, "on_each_pair's_order": {"agree": 1, "disagree": 0}, "mean_difference": 0.015, "mean_absolute_difference_as_percent_of_the_mean_size": 4.0, "mean_absolute_difference_in_changes_between_members_as_percent_of_their_mean_size": 3.2}, "PBEsol against r²SCAN": {"on_each_member's_sign": {"agree": 2, "disagree": 0}, "on_each_pair's_order": {"agree": 1, "disagree": 0}, "mean_difference": -0.035, "mean_absolute_difference_as_percent_of_the_mean_size": 9.3, "mean_absolute_difference_in_changes_between_members_as_percent_of_their_mean_size": 9.7}}}]}